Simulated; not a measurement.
{"formula": "Sc4PdCu2In", "space_group": "R-3m", "property": "Bader charges", "method": {"name": "r²SCAN, with Bader's analysis of the density", "program": "our DFT code", "known_error": "In our tests on over 100 crystals, our DFT code's and VASP's mean charges of an element differed by 0.01 e in the median, and by about 0.3 e at most, in perchlorates, where our DFT code's match a calculation with all the electrons."}, "notes": ["A Bader charge is not an oxidation state: in a salt it's usually smaller, and in an alloy it also counts how the atoms share the space.", "Our own script averages the atoms' charges, and gives any maximum of the density on a bond between two like atoms of a non-metal or metalloid to those atoms.", "Electrons between the atoms, as in an electride, count as an atom's unless the density has a maximum there."], "values": {"mean_charges_e": {"Sc": 1.5, "Pd": -2.08, "Cu": -1.27, "In": -1.36}, "mean_basin_volumes_Å3": {"Sc": 11.8, "Pd": 28.3, "Cu": 22.3, "In": 28.6}}, "structure": {"cell": {"a": 4.723, "c": 23.125}, "sites": [["Sc", "6c", 0, 0, 0.118], ["Sc", "6c", 0, 0, 0.3696], ["Pd", "3a", 0, 0, 0], ["Cu", "6c", 0, 0, 0.2441], ["In", "3b", 0, 0, 0.5]], "relaxed_in": "r²SCAN", "starting_structure": "a calculated one from the Alexandria database"}, "ground_state": {"method": "r²SCAN", "program": "our DFT code", "energy_above_hull_meV_per_atom": 34, "magnetic_order": "none"}, "run_times": {"this_property": ["Our DFT code, r²SCAN single point with Bader charges (8 atoms, 784 k-points): 56 s on 4 vCPUs (Intel Xeon)."]}}